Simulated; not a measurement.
{"formula": "Cs2NaZrOF5", "space_group": "I4mm", "property": "spin–orbit splittings at the band edges", "method": {"name": "r²SCAN with spin–orbit coupling", "program": "dft", "known_error": "In our tests on 11 semiconductors with no atom heavier than tellurium, r²SCAN's split-off energies were typically 5% under the measured ones (in Carrier and Wei, arXiv:cond-mat/0403409), while its gaps are usually too narrow, and its spin splittings have had only one test against measurement (Sakano et al., arXiv:1205.3005)."}, "notes": ["The bands, and so the gap, were made self-consistent with spin–orbit coupling, with no atom moved.", "The remaining notes are on the crystal's structure and ground state.", "The gap of a halide in r²SCAN is typically 25 to 35% too narrow, by our tests."], "structure": {"cell": {"a": 6.322, "c": 8.952}, "sites": [["Cs", "4b", 0, 0.5, 0], ["Na", "2a", 0, 0, 0.2394], ["Zr", "2a", 0, 0, 0.7654], ["O", "2a", 0, 0, 0.9729], ["F", "2a", 0, 0, 0.5163], ["F", "8c", 0.2319, 0.2319, 0.7432]], "relaxed_in": "r²SCAN", "starting_structure": "a calculated one from the Alexandria database"}, "values": {"r²SCAN_gap_without_the_coupling_eV": 5.5, "r²SCAN_gap_with_the_coupling_eV": 5.48, "valence_top_at": "Γ", "conduction_bottom_at": "Γ", "valence_spin_splitting_meV": 0, "valence_spin_splitting_coefficient_α_eV_Å": "under 0.05", "conduction_spin_splitting_meV": 0, "conduction_spin_splitting_coefficient_α_eV_Å": "under 0.05"}, "ground_state": {"method": "r²SCAN", "program": "dft", "energy_above_hull_meV_per_atom": 11, "magnetic_order": "none"}, "notes_on_the_results": {"notes": ["Without the coupling, neither edge is a threefold level that lies clear of the other bands, so no split-off energy is given.", "Spins at the valence edge: the band's two branches lie within 1 meV of each other. Near Γ they have no splitting that is linear in k, or one with a coefficient under 0.05 eV Å. The fit gives about 0.012, which is too small to be resolved here.", "Spins at the conduction edge: the band's two branches lie within 1 meV of each other. Near Γ they have no splitting that is linear in k, or one with a coefficient under 0.05 eV Å. The fit gives about 0.014, which is too small to be resolved here."]}, "run_times": {"this_property": ["r²SCAN+SOC single point with band energies (10 atoms, 75 k-points, with a search for the band edges over many further k-points): 39 s on 16 vCPUs (Intel Xeon)."]}}